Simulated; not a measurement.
{"material": "A free film of monoclinic (P2₁/c) HfO2 with (011) faces, 8 layers of cations thick, at its crystal's own lattice, with 3 × (O replaced by 2 F) on each face of the cell", "series": ["A free film of monoclinic (P2₁/c) HfO2 with (011) faces, 8 layers of cations thick, at its crystal's own lattice, with both faces ended alike. What changes is the ending.", "A free film of monoclinic (P2₁/c) HfO2 with (011) faces, 8 layers of cations thick, at its crystal's own lattice, with n × (O replaced by 2 F) on each face of the cell. What changes is the number n.", "A free film of a compound in the phase monoclinic (P2₁/c) with (011) faces, 8 layers of cations thick, at its crystal's own lattice, with 3 × (O replaced by 2 F) on each face of the cell. What changes is the compound.", "A free film of HfO2 with faces that come from the fluorite cube's {110}, 8 layers of cations thick, at its crystal's own lattice, with 3 × (O replaced by 2 F) on each face of the cell. What changes is the phase and its face."], "method": "Plane-wave PAW DFT in VASP 6.6.1, with static nuclei and a 600 eV cutoff, on a neutral periodic film of Hf16O26F12 with 14 Å of vacuum and a dipole correction. It was cut from the crystal's r²SCAN+rVV10 structure (indexed on a cell of 5.087, 5.183 and 5.249 Å at 90.0°, 99.3° and 90.0°), with a face of 5.087 × 7.377 Å at 83.4°. Energies are on a 3×1 k-mesh that is shifted off Γ. Levels are on a 2×2 one with Γ, which can miss a band's edge, and so are HSE06's energies, as differences from r²SCAN+rVV10's. One-shot HSE06 is HSE06's energy and levels on r²SCAN+rVV10's orbitals, without self-consistency. There is no vibrational energy, substrate or electrode. The learned potential PET-MAD, with an electrostatic term of ours, relaxed 1294 arrangements of a face on 3 cuts of the crystal, with the inside held, and then 73 whole films. It also relaxed 8 starts made from the forms that like films take at another thickness or strain, in a smaller cell or in a like compound. With steps from PET-MAD, r²SCAN+rVV10 relaxed 10 structures, and this is the lowest that keeps the phase. The others ended +0.21, +1.22, +1.42, +1.62, +1.65, +1.68, +1.71, +1.72 and +1.74 eV from it. No larger cell was searched, and no other phase unless this film or a like one fell into it. Every atom was free, with no symmetry. The other functionals' values are single points on that structure and on its crystal's. By our own marks, a film keeps its phase if at most a twentieth of its middle layers' bonds break, as few are new, and as vectors they lie within 0.42 Å of the crystal's on average. A bond that moves by over 1.2 Å counts as broken.", "known_errors": ["We have no measured energy for this sort of ending.", "The crystals' ionisation energies in HSE06, one-shot or self-consistent, against 9 from photoemission on oxides and GaN: 7% off on average (our mark is 10%), and 3 are too large in size; the changes between them are 71% off (mark 50%), and 24 of 27 go the right way. This missed our marks.", "A search with twice the effort, from another seed, found a lower form, by over 0.02 J/m², in 3 of 34 films with an ending or moved ions that keep their phase. The largest gain was 0.09 J/m², or 8% of their mean surface energy.", "The records give the forms so found, but a film with no such start may have missed as much.", "In PBEsol, Quantum ESPRESSO's energies for each area differ from VASP's by 1.1% on average, in 82 of our bare films.", "On average over the 348 of our bare HfO2 films that had both, one-shot HSE06 differs from self-consistent HSE06 by 0.3% in the energy for each area, +0.05 eV (+0.6%) in the ionisation energy and +0.13 eV (+2.5%) in the gap.", "Another code, our DFT code, with its own PAW files, puts the polar, antipolar and tetragonal crystals' r²SCAN+rVV10 energies over the monoclinic's within 2.1 meV per cation of VASP's, and within 3.5%."], "thickness_at_the_crystal's_density_nm": 1.47, "r²SCAN+rVV10_phase": "Of the 73 bonds that its middle has as cut, it has broken 0, and it has made 0 new. As vectors they lie 0.06 Å from the crystal's. The coordination there is 6.7. So it keeps its phase.", "energies": {"about": "The film's energy over that of its crystal and the gases, for the area of its two faces, so it's their mean. The cell takes up 12 HF and gives off 6 H2O, as free molecules at 0 K.", "surface_energy_J_per_m2": {"r²SCAN+rVV10": -1.037, "r²SCAN": -1.202, "PBEsol": -0.988, "LDA": -1.088, "one-shot HSE06": -1.061}, "the_compound's_usual_phase": "monoclinic (P2₁/c)", "the_film's_energy_over_that_phase's_crystal_and_the_gases_meV_per_cation": {"r²SCAN+rVV10": -301.5, "r²SCAN": -349.4, "PBEsol": -287.3, "LDA": -316.4, "one-shot HSE06": -308.5}, "coverage": "8.05 × (O replaced by 2 F) per nm²", "energy_of_the_change_from_the_bare_film_eV": {"for": "each (O replaced by 2 F)", "r²SCAN+rVV10": -2.342, "r²SCAN": -2.29, "PBEsol": -2.034, "LDA": -2.265, "one-shot HSE06": -2.075, "methods_agree_on_the_sign": "yes"}}, "r²SCAN+rVV10_stress": {"about": "The film's stress beyond its crystal's, as the mean of its two faces. It's positive where a face would shrink, and x is along the cell's first axis.", "surface_stress_N_per_m": {"xx": 0.7, "yy": 1.31, "xy": 0.56}}, "levels_eV": {"the_top's_vacuum_over_the_bottom's": {"r²SCAN+rVV10": 0.5, "r²SCAN": 0.5, "PBEsol": 0.46, "LDA": 0.46}, "about_the_edges": "Against the vacuum beside each face. The film's own edges are its last filled and first empty levels, wherever in the film they lie. The crystal's edges are those of the bulk, placed by the mean potential at the middle layers' cations, so they leave out surface states and confinement.", "the_film's_own_edges": {"r²SCAN+rVV10": {"top": {"ionisation_energy": 9.41, "electron_affinity": 4.66}, "bottom": {"ionisation_energy": 8.91, "electron_affinity": 4.16}, "gap": 4.75}, "one-shot HSE06": {"top": {"ionisation_energy": 10.16, "electron_affinity": 4.19}, "bottom": {"ionisation_energy": 9.66, "electron_affinity": 3.69}, "gap": 5.97}}, "the_crystal's_edges": {"r²SCAN+rVV10": {"top": {"ionisation_energy": 9.33, "electron_affinity": 4.78}, "bottom": {"ionisation_energy": 8.83, "electron_affinity": 4.28}, "gap": 4.56}, "one-shot HSE06": {"top": {"ionisation_energy": 10.07, "electron_affinity": 4.31}, "bottom": {"ionisation_energy": 9.57, "electron_affinity": 3.81}, "gap": 5.75}}, "change_in_the_crystal's_ionisation_energy_from_the_bare_film_as_the_faces'_mean": {"r²SCAN+rVV10": 2.72, "one-shot HSE06": 2.72, "methods_agree_on_the_sign": "yes"}}, "r²SCAN+rVV10_structure": {"about": "Coordinations are Hoppe's effective ones, with their weighted bond lengths. An anion's charge is Bader's, with its hydrogens'. A face's anions are those down to 1.2 Å under its outer layer of cations.", "space_group_within_0.05_A": "P1", "its_cut_leaves_two_like_faces": false, "the_crystal": {"coordination": 6.8, "bond_A": 2.125, "bader_charge_e": 2.65, "anions": ["4 O on 3 cations at 2.08 Å, -1.30 e", "4 O on 4 cations at 2.19 Å, -1.35 e"]}, "layers_of_cations_from_the_top": {"coordination": [6.6, 6.8, 6.7, 6.7, 6.7, 6.7, 7.0, 6.5], "bond_A": [2.078, 2.108, 2.122, 2.124, 2.124, 2.119, 2.139, 2.089], "bader_charge_e": [2.76, 2.68, 2.65, 2.65, 2.65, 2.65, 2.69, 2.75]}, "each_face's_anions_and_any_foreign_ones_inside": {"top": ["1 F on 1 cation at 1.88 Å, -0.65 e", "5 F on 2 cations at 2.09 Å, -0.73 e", "2 O on 3 cations at 2.09 Å, -1.29 e", "1 O on 4 cations at 2.19 Å, -1.35 e"], "bottom": ["1 F on 1 cation at 1.89 Å, -0.67 e", "4 F on 2 cations at 2.13 Å, -0.74 e", "1 F on 3 cations at 2.24 Å, -0.78 e", "1 O on 3 cations at 2.06 Å, -1.27 e", "1 O on 4 cations at 2.22 Å, -1.34 e"]}, "cell_A": [[5.087, 0.0, 0.0], [0.849, 7.328, 0.0], [0.0, 0.0, 32.0]], "fractional_positions": {"F": "0.6468 0.3820 0.7813; 0.2313 0.5045 0.7351; 0.8664 0.1364 0.7280; 0.7566 0.6286 0.7232; 0.3875 0.1790 0.7019; 0.2592 0.8448 0.7009; 0.0260 0.3988 0.3271; 0.4386 0.3443 0.2886; 0.5979 0.6976 0.2785; 0.1258 0.0917 0.2761; 0.1183 0.6366 0.2681; 0.7885 0.9574 0.2187", "Hf": "0.6089 0.3796 0.7228; 0.0634 0.6296 0.6801; 0.0663 0.0839 0.6710; 0.6676 0.4221 0.6149; 0.6816 0.8790 0.6048; 0.1539 0.1304 0.5665; 0.1597 0.5878 0.5569; 0.7559 0.9239 0.4994; 0.7629 0.3802 0.4908; 0.2354 0.6314 0.4515; 0.2488 0.0889 0.4404; 0.8317 0.4210 0.3874; 0.8500 0.8782 0.3755; 0.3214 0.1389 0.3336; 0.3528 0.5805 0.3247; 0.8889 0.8772 0.2730", "O": "0.9069 0.3660 0.6731; 0.8379 0.8786 0.6642; 0.4282 0.5054 0.6642; 0.3257 0.0117 0.6240; 0.9474 0.6158 0.6169; 0.8456 0.1463 0.6133; 0.4867 0.6666 0.5861; 0.3444 0.3442 0.5851; 0.9912 0.8666 0.5589; 0.8854 0.3851 0.5538; 0.5170 0.0068 0.5485; 0.3979 0.5040 0.5078; 0.0304 0.1241 0.5029; 0.9270 0.6463 0.4984; 0.4266 0.8474 0.4702; 0.5754 0.1672 0.4696; 0.0712 0.3639 0.4437; 0.9698 0.8887 0.4385; 0.6037 0.5134 0.4360; 0.4791 0.0050 0.3906; 0.1119 0.6221 0.3884; 0.0078 0.1452 0.3808; 0.4851 0.3482 0.3628; 0.6558 0.6607 0.3573; 0.1463 0.8490 0.3287; 0.6685 0.0018 0.3177"}}, "notes_on_the_results": {"doubts": ["It lies on another cut of the crystal than the one that breaks the fewest bonds, on which it ended higher or left its phase. Its cut leaves part of a rumpled layer on each face, so each of its layers here joins parts of two. Like films may lie on either cut, and a difference between them can be mainly due to that.", "The bare film that its change counts from lies on another cut of the crystal, so that change includes rearranging the film from one cut to the other."]}, "run_times": ["a crystal's r²SCAN+rVV10 relaxation in VASP, with steps from PET-MAD (12 atoms): 473 s on 16 vCPUs (AMD EPYC).", "a search of the faces with the learned potential PET-MAD, 8 runs (48 to 54 atoms): 98 to 354 s each on 16 vCPUs (AMD EPYC, Intel Xeon).", "a film's r²SCAN+rVV10 relaxation in VASP, with steps from PET-MAD, 11 runs (48 to 54 atoms): 456 to 2,885 s each on 16 vCPUs (AMD EPYC, Intel Xeon).", "relaxations with the learned potential PET-MAD, 8 runs (48 to 54 atoms): 20 to 167 s each on 8 vCPUs (AMD EPYC, Intel Xeon).", "a film's single points in VASP, in r²SCAN+rVV10, r²SCAN, PBEsol and the LDA, with Bader's charges by critic2, 2 runs (48 to 54 atoms): 907 to 1,268 s each on 16 vCPUs (AMD EPYC).", "a film's one-shot HSE06 single point in VASP, after one in r²SCAN+rVV10, 2 runs (48 to 54 atoms): 457 to 853 s each on 16 vCPUs (Intel Xeon).", "a crystal's single points in VASP, in r²SCAN+rVV10, r²SCAN, PBEsol and the LDA, with Bader's charges by critic2 (12 atoms): 224 s on 8 vCPUs (AMD EPYC).", "a crystal's one-shot HSE06 single point in VASP, after one in r²SCAN+rVV10, 2 runs (12 atoms): 135 to 172 s each on 8 vCPUs (AMD EPYC).", "a crystal's single points in VASP, in r²SCAN+rVV10, r²SCAN, PBEsol and the LDA, with Bader's charges by critic2 (12 atoms): 176 s on 16 vCPUs (AMD EPYC).", "a film's HSE06 single point in VASP, after one in r²SCAN+rVV10 (48 atoms): 3,229 s on 32 vCPUs (AMD EPYC).", "a crystal's HSE06 single point in VASP, after one in r²SCAN+rVV10 (12 atoms): 598 s on 32 vCPUs (AMD EPYC).", "a molecule's r²SCAN+rVV10 relaxation in VASP, and its single points in the other functionals, 2 runs (2 to 3 atoms): 457 to 496 s each on 16 vCPUs (AMD EPYC)."]}